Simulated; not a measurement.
{"formula": "SnSbP", "space_group": "Cm", "property": "plasma frequency and Fermi velocity", "method": {"name": "r²SCAN+rVV10", "program": "The DFT code and BoltzTraP2 26.3.1", "known_error": "In our tests on 28 metals, its plasma frequencies missed the measured ones by 13% in the median and were mostly too high, most of all in the magnets Fe and FeSn, at 1.7 and 2.6 times the measured."}, "notes": ["BoltzTraP2 interpolated the bands from 1012 irreducible k-points. The sums over the Fermi surface are at 300 K, without spin–orbit coupling. The plasma frequency is Drude's, unscreened. All electrons are taken to have one mean free path λ, which isn't calculated. Correlations that make electrons heavier are left out."], "structure": {"cell": {"a": 14.104, "b": 4.371, "c": 5.285, "beta": 99}, "sites": [["Sn", "2a", 0, 0, 0], ["Sn", "2a", 0.2, 0, 0.7303], ["Sb", "2a", 0.3949, 0, 0.5957], ["Sb", "2a", 0.6002, 0, 0.3069], ["P", "2a", 0.7357, 0, 0.0364], ["P", "2a", 0.8671, 0, 0.3044]], "relaxed_in": "r²SCAN+rVV10", "starting_structure": "a calculated one from the Alexandria database"}, "values": {"plasma_frequency_eV": 3.24, "rms_fermi_velocity_1e5_m_per_s": 7.48, "resistivity_times_mean_free_path_1e-16_ohm_m2": 37.2, "lowest_plasma_frequency_eV": 2.3, "highest_plasma_frequency_eV": 3.9, "resistivity_times_mean_free_path_along_best_axis_1e-16_ohm_m2": 26.1, "resistivity_times_mean_free_path_along_worst_axis_1e-16_ohm_m2": 64.6}, "ground_state": {"method": "r²SCAN+rVV10", "program": "dft", "energy_above_hull_meV_per_atom": 98, "magnetic_order": "none"}, "notes_on_the_results": {"notes": ["The plasma frequency is 3.90 eV along b, 3.31 at 32° from the normal to the ab plane and 2.30 at 13° from [10−1], with a root mean square of 3.24. On their own k-mesh, these sums have 0.19 states per eV and atom at the Fermi level.", "The resistivity times λ is 26.1 × 10⁻¹⁶ Ω m² along b, 37.1 at 33° from the normal to the ab plane and 64.6 at 14° from [10−1], with a harmonic mean of 37.2."]}, "run_times": {"this_property": ["r²SCAN+rVV10 single point with band energies, 5 runs (6 atoms, 288 k-points): from 11 s (bands at 148 k-points) to 25 s (bands at 1,012 k-points) on 16 vCPUs, summing to 83 s.", "BoltzTraP2, band interpolation and Boltzmann transport, 3 runs (6 atoms, 3 bands): from 5 s (148 irreducible k-points) to 7 s (1,012 irreducible k-points) on 4 vCPUs (AMD EPYC), summing to 17 s.", "Together these used 23 vCPU-minutes."]}}